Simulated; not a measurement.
{"formula": "NaSbTeO6", "space_group": "P-31c", "property": "spin–orbit splittings at the band edges", "method": {"name": "r²SCAN with spin–orbit coupling", "program": "dft", "known_error": "In our tests on 11 semiconductors with no atom heavier than tellurium, r²SCAN's split-off energies were typically 5% under the measured ones (in Carrier and Wei, arXiv:cond-mat/0403409), while its gaps are usually too narrow, and its spin splittings have had only one test against measurement (Sakano et al., arXiv:1205.3005)."}, "notes": ["The bands, and so the gap, were made self-consistent with spin–orbit coupling, with no atom moved.", "The crystal has an inversion, which with time reversal keeps every level twofold, so no band's spins are split.", "The remaining notes are on the crystal's structure and ground state.", "The gap in r²SCAN is typically 20 to 30% too narrow, by our tests."], "values": {"r²SCAN_gap_without_the_coupling_eV": 3.28, "r²SCAN_gap_with_the_coupling_eV": 3.29, "valence_top_at": "H", "conduction_bottom_at": "Γ", "valence_spin_splitting_meV": 0, "valence_spin_splitting_coefficient_α_eV_Å": 0, "conduction_spin_splitting_meV": 0, "conduction_spin_splitting_coefficient_α_eV_Å": 0}, "structure": {"cell": {"a": 5.219, "c": 10.25}, "sites": [["Na", "2b", 0, 0, 0], ["Sb", "2c", "1/3", "2/3", 0.25], ["Te", "2d", "2/3", "1/3", 0.25], ["O", "12i", 0.0085, 0.3787, 0.6443]], "relaxed_in": "r²SCAN", "starting_structure": "a calculated one from the Alexandria database"}, "ground_state": {"method": "r²SCAN", "program": "dft", "energy_above_hull_meV_per_atom": 0, "magnetic_order": "none"}, "notes_on_the_results": {"notes": ["Without the coupling, neither edge is a threefold level that lies clear of the other bands, so no split-off energy is given."]}, "run_times": {"this_property": ["r²SCAN+SOC single point with band energies (18 atoms, 48 k-points, with a search for the band edges over many further k-points): 16 s on 16 vCPUs (Intel Xeon)."]}}